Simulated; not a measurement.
{"formula": "TiGeTe6", "space_group": "C2/m", "property": "point defect", "of": {"defect": "F on Te's site", "site": ["Te", "4i", 0.3456, 0, 0.9812]}, "method": {"name": "r²SCAN+rVV10 supercell at one k-point, searched from several starting structures in PBEsol, corrected for its size, and set against HSE06's band edges", "program": "VASP 6.6.1, with our DFT code for the band edges and the permittivity, and pydefect 0.10.1 for the correction"}, "notes": ["F₂ is taken as no richer than at 1000 K and 1 bar, and all else is at 0 K.", "Only the nearest neighbours are listed, so longer bonds may be left out."], "caution": "Some of these results are doubtful; see the notes after them.", "values": {"host_band_gap_eV": 0.56, "stable_charges": [1, -1], "further_charges_may_be_stable": true, "transition_levels": [{"charges": "+1/-1", "above_valence_band_eV": 0.29, "below_conduction_band_eV": 0.27}], "formation_energy_with_fermi_level_at_valence_band_top_eV": {"+1": 1.61, "0": 2.05, "-1": 2.19}, "formation_energy_with_fermi_level_in_mid_gap_eV": 1.89, "growth_for_these_energies": {"favours_the_defect": "most", "chemical_potentials_from_elements_at_0_K_eV": {"F": -4.03, "Te": 0.0}, "in_equilibrium_with": ["elemental Te", "solid GeTe from Alexandria", "solid TiF₃ from the Materials Project"]}}, "structure": {"cell": {"a": 14.289, "b": 3.916, "c": 17.631, "beta": 104.96}, "sites": [["Ti", "4i", 0.2357, 0, 0.2598], ["Ge", "4i", 0.2203, 0, 0.4066], ["Te", "4i", 0.0893, 0, 0.1163], ["Te", "4i", 0.1281, 0, 0.6545], ["Te", "4i", 0.1831, 0, 0.8202], ["Te", "4i", 0.3456, 0, 0.9812], ["Te", "4i", 0.3746, 0, 0.5361], ["Te", "4i", 0.4149, 0, 0.7459]], "relaxed_in": "r²SCAN+rVV10", "starting_structure": "a calculated one from the Materials Project"}, "ground_state": {"method": "r²SCAN+rVV10", "program": "our DFT code", "energy_above_hull_meV_per_atom": 0, "magnetic_order": "none"}, "notes_on_the_results": {"notes": ["Charges from +1 to −3 were calculated, in a supercell of 80 atoms whose images lie 12.1 Å apart. There, at one mean-value k-point, away from Γ, VASP relaxed 21 defect structures with PBEsol, and then, with r²SCAN+rVV10, the best at each charge that the defect held. A relaxation stops, often at its first step in the second functional, once it is predicted to gain under 4 meV more in the first or 8 meV in the second, and that gain is counted. One that runs out of steps may have up to 50 meV left. The size correction (after Kumagai and Oba) uses a static permittivity of 9 to 66 by axis, from our DFT code's perturbation theory with r²SCAN. That functional gives this crystal a direct gap of only 0.53 eV, so the permittivity is a rough one, from a coarse k-mesh that avoids the points of high symmetry. Of three sites it is on the one that is lowest at a charge of +1, by 0.14 and 0.20 eV in PBEsol. Its other charges were started only there, and on another site its levels may differ. Of the six sites that Te has, only three were calculated.", "Aligned by the mean electrostatic potential, HSE06's valence-band top lies 0.06 eV below r²SCAN+rVV10's, and its conduction-band bottom 0.12 eV above r²SCAN+rVV10's, whose gap is 0.38 eV with the supercell's settings. These values leave out spin–orbit coupling, which narrows the ground state's gap by 0.05 eV. Unless it is said below, a deep level stays put while those edges move, so its depth changes by that edge's shift.", "The level (+1/−1) takes more than one electron at once (negative U), and there the charge 0 lies 0.15 eV higher.", "At a charge of +1, it has 3 Te at 2.29 to 3.19 Å, where Te had 3 Te at 2.91 to 3.17 Å, and lies 0.9 Å off the site. At a charge of −1, it has 2 Te at 2.23 to 2.71 Å, where Te had 3 Te at 2.91 to 3.17 Å (of which 2 Te are now 3.40 to 3.43 Å away), and lies 1.7 Å off the site. At a charge of −2, with one unpaired electron and 47% of the atoms' spin on two Te, it has 2 Te at 2.22 to 2.68 Å, where Te had 3 Te at 2.91 to 3.17 Å (of which 2 Te are now 3.39 Å away), and lies 1.7 Å off the site.", "At a charge of −2 the last electron lies on the host, is repelled by the defect, and is bound by less than the conduction-band bottom moves from r²SCAN to HSE06, so that charge isn't counted. Whether a charge more negative than −1 is stable isn't known, since that turns on an energy that this method can't give.", "These numbers aren't settled, and are only for information. With the Fermi level at the valence-band top, the formation energy came out at 2.68 eV at a charge of −2 and 3.59 eV at −3. Counted from the valence-band top, the runs put the level (−1/−2) at 0.49 eV.", "The remaining notes are on the crystal's structure and ground state.", "In r²SCAN+rVV10, a gap as narrow as this crystal's is often half the real one, or less."], "on_the_method": {"known_error": "Twenty donors' levels were 0.15 eV from measured ones on average, but the seven deeper than 0.1 eV were 0.4 off and the worst 1.4; formation energies were 0.5 eV off for Schottky and Frenkel pairs, nearly all in halides, and a like calculation of neutral oxygen vacancies was 0.8 eV off."}}, "run_times": {"this_property": ["Our DFT code, r²SCAN single point (16 atoms, 24 k-points): 12 s on 4 vCPUs (AMD EPYC).", "Our DFT code, r²SCAN single point (16 atoms, 90 k-points): 7 s on 16 vCPUs (AMD EPYC).", "Our DFT code, r²SCAN single point with band energies, 4 runs (16 atoms, 60 k-points): from 11 s (bands at 11 k-points) to 37 s (bands at 88 k-points) on 16 vCPUs (AMD EPYC), summing to 91 s.", "Our DFT code, HSE06 single point with band energies (16 atoms, 40 k-points, bands at 9 k-points): 6.9 min on 32 vCPUs (AMD EPYC).", "Our DFT code, HSE06 single point (16 atoms, 40 k-points): 4.3 min on 32 vCPUs (AMD EPYC).", "Our DFT code, r²SCAN single point with band energies (16 atoms, 48 k-points, bands at 4 k-points): 25 s on 4 vCPUs (AMD EPYC).", "Our DFT code, r²SCAN DFPT permittivity and Born charges with their ground state (16 atoms, 24 k-points): 7.0 min on 16 vCPUs (AMD EPYC).", "Our DFT code, r²SCAN DFPT Γ-point phonons with their ground state (16 atoms, 24 k-points): 36 min on 16 vCPUs (AMD EPYC).", "pydefect, finite-size charge corrections, 22 runs: 2 to 4 s each on 4 vCPUs (AMD EPYC), summing to 66 s.", "Its runs, timed or not, include those on the perfect crystal, and any on an element, but not those behind its hull of competing phases."]}}